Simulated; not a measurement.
{"formula": "Ag2Al2GeO6", "space_group": "C2/m", "property": "effective masses", "method": {"name": "r²SCAN without spin–orbit coupling or phonons, as the bare bands' conductivity masses, averaged over each edge's carriers at 300 K", "program": "The DFT code and BoltzTraP2 26.3.1", "known_error": "In our tests against HSE06 with spin–orbit coupling, r²SCAN's mean masses were 8% off for the electrons of 12 semiconductors and 13% off for the holes of nine, which were mostly too light."}, "notes": ["A carrier's mass is the harmonic mean over directions.", "The distance to the next band is the least at one k-point, among the states within 0.1 eV of the edge.", "Coordinates of k are in the reciprocal axes of the conventional cell.", "The remaining notes are on the crystal's structure and ground state.", "r²SCAN puts Cu's and Ag's filled d levels too high, so such a compound's gap is typically 0.8 to 1.5 eV too narrow, and can close."], "caution": "The crystal's structure or ground state is in some doubt; see the notes after the results.", "structure": {"cell": {"a": 4.938, "b": 8.585, "c": 7.093, "beta": 119.51}, "sites": [["Ag", "4g", 0, 0.3329, 0], ["Al", "4h", 0, 0.3378, 0.5], ["Ge", "2c", 0, 0, 0.5], ["O", "4i", 0.2179, 0, 0.3482], ["O", "8j", 0.2762, 0.1683, 0.6581]], "relaxed_in": "r²SCAN", "starting_structure": "a calculated one from the Alexandria database"}, "values": {"electron_mass_mₑ": 0.54, "electron_masses_by_direction_mₑ": {"normal to the ab plane": 0.34, "along a": 0.76, "along b": 0.77}, "electron_density_of_states_mass_mₑ": 0.57, "effective_density_of_conduction_states_at_300_K_per_cm3": 1.1e+19, "conduction_bottom_at": "Γ", "distance_to_the_next_conduction_band_eV": 3.75, "hole_mass_mₑ": 2.3, "hole_masses_by_direction_mₑ": {"at 5° from the normal to the bc plane": 1.6, "along b": 2.2, "at 5° from c": 4.6}, "hole_density_of_states_mass_mₑ": 3.9, "effective_density_of_valence_states_at_300_K_per_cm3": 2e+20, "valence_top_at": "near k = (0.12, 0, 0.17)", "distance_to_the_next_valence_band_eV": 1.24}, "ground_state": {"method": "r²SCAN", "program": "dft", "energy_above_hull_meV_per_atom": 50, "magnetic_order": "none"}, "notes_on_the_results": {"notes": ["The remaining notes are on the crystal's structure and ground state.", "The crystal's relaxation moved far from the starting structure."]}, "run_times": {"this_property": ["r²SCAN single point with band energies, 2 runs (11 atoms, 80 k-points): 7 s (bands at 1 k-point) and 14 s (bands at 130 k-points) on 4 vCPUs (AMD EPYC).", "r²SCAN single point with band energies, 4 runs (11 atoms, 80 k-points): from 7 s to 8 s (both of those: bands at 320 k-points) on 16 vCPUs (AMD EPYC), summing to 31 s.", "BoltzTraP2, band interpolation and Boltzmann transport (11 atoms, 2 bands, 635 irreducible k-points): 9 s on 4 vCPUs (AMD EPYC).", "Together these used 10 vCPU-minutes."]}}